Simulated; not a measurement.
{"formula": "CdIn2GeAs4", "space_group": "I-42m", "property": "point defect", "of": {"defect": "Cd vacancy"}, "method": {"name": "r²SCAN+rVV10 supercell at one k-point, searched from several starting structures in PBEsol, corrected for its size, and set against HSE06's band edges", "program": "VASP 6.6.1, with our DFT code for the band edges and the permittivity, and pydefect 0.10.1 for the correction", "known_error": "This sort of defect wasn't checked systematically, but donors' levels deeper than 0.1 eV were 0.4 eV from measured ones on average, and anion vacancies' 0.6 eV; formation energies were 0.5 eV off for Schottky and Frenkel pairs, nearly all in halides, and a like calculation of neutral oxygen vacancies was 0.8 eV off."}, "notes": ["At a charge of 0 or above, the vacancy's holes can bond the anions around it in many ways. So further starting structures brought those anions together, or moved one towards the empty site. The most promising new structures, if any, were also relaxed in r²SCAN+rVV10, and count where it finds them clearly lower. A still lower one isn't ruled out.", "Only the nearest neighbours are listed, so longer bonds may be left out."], "caution": "Some of these results are doubtful; see the notes after them.", "structure": {"cell": {"a": 6.024, "c": 11.69}, "sites": [["Cd", "2a", 0, 0, 0], ["In", "4d", 0, 0.5, 0.25], ["Ge", "2b", 0, 0, 0.5], ["As", "8i", 0.235, 0.235, 0.3811]], "relaxed_in": "r²SCAN+rVV10", "starting_structure": "a calculated one from the Alexandria database"}, "values": {"host_band_gap_eV": 0.47, "stable_charges": [0, -1, -2], "further_charges_may_be_stable": true, "transition_levels": [{"charges": "0/-1", "above_valence_band_eV": 0.02, "below_conduction_band_eV": 0.45, "kind": "shallow acceptor"}, {"charges": "-1/-2", "above_valence_band_eV": 0.08, "below_conduction_band_eV": 0.38, "kind": "shallow acceptor"}], "formation_energy_with_fermi_level_at_valence_band_top_eV": {"+2": 2.35, "0": 2.32, "-1": 2.34, "-2": 2.43}, "formation_energy_with_fermi_level_in_mid_gap_eV": 1.96, "growth_for_these_energies": {"favours_the_defect": "most", "chemical_potentials_from_elements_at_0_K_eV": {"Cd": -0.35}, "in_equilibrium_with": ["the phases into which the crystal would decompose, in its place", "solid CdGeAs₂ from the Materials Project", "solid GeAs₂ from the Materials Project"]}, "opposite_growth": {"chemical_potentials_from_elements_at_0_K_eV": {"Cd": -0.11}, "in_equilibrium_with": ["the phases into which the crystal would decompose, in its place", "elemental Ge", "solid CdGeAs₂ from the Materials Project", "solid Cd₃As₂ from the Materials Project"], "adds_to_formation_energy_eV": 0.24}}, "ground_state": {"method": "r²SCAN+rVV10", "program": "our DFT code", "energy_above_hull_meV_per_atom": 6, "magnetic_order": "none"}, "notes_on_the_results": {"notes": ["Charges from +2 to −2 were calculated, in a supercell of 48 atoms whose images lie 11.2 Å apart. There, at one mean-value k-point, away from Γ, VASP relaxed 16 defect structures with PBEsol, and then, with r²SCAN+rVV10, the best at each charge that the defect held. A relaxation stops, often at its first step in the second functional, once it is predicted to gain under 4 meV more in the first or 8 meV in the second, and that gain is counted. One that runs out of steps may have up to 50 meV left. The size correction (after Kumagai and Oba) uses a static permittivity of 15.4 to 15.5 by axis, from our DFT code's perturbation theory with r²SCAN. That functional gives this crystal a direct gap of only 0.16 eV, so the permittivity is a rough one, from a coarse k-mesh that avoids the points of high symmetry.", "Aligned by the mean electrostatic potential, HSE06's valence-band top lies 0.14 eV below r²SCAN+rVV10's, and its conduction-band bottom 0.18 eV above r²SCAN+rVV10's, whose gap is 0.14 eV with the supercell's settings. Unless it is said below, a deep level stays put while those edges move, so its depth changes by that edge's shift.", "The level (0/−1) is shallow: no deeper state of its hole was found by a search that began in PBEsol, and a hydrogen-like model with a calculated band mass of 0.37 free-electron masses binds it by roughly 0.021 eV. The level (−1/−2) is shallow: no deeper state of its hole was found by a search that began in PBEsol, and a hydrogen-like model with a calculated band mass of 0.37 free-electron masses binds it by roughly 0.083 eV. No positive state was found to be stable in the gap (though +2 misses by only 0.02 eV).", "At a charge of −2, its 4 nearest As (at first 2.65 Å away) move about 0.3 Å inwards.", "At a charge of +2 it or the atoms near it can rearrange, but the best such structure that was found misses being stable by 0.02 eV where it comes nearest: one As atom nearby moves 2.6 Å, into the empty site, and then has 3 As at 2.50 to 2.58 Å.", "These energies put the crystal 6 meV per atom above its competing phases of other formulas, which is within the functional's error, so it is taken as level with them, which narrows the chemical potentials' range or fixes them.", "With the Fermi level at the valence-band top, In on Cd's site and a distant vacancy of In together cost 0.7 eV less, so there this vacancy may turn into such a pair.", "With the Fermi level at the valence-band top, the formation energy is 2.69 eV at a charge of +1. By these runs that charge is never stable, and in a larger cell the defect may not keep it.", "The remaining notes are on the crystal's structure and ground state.", "In r²SCAN+rVV10, a gap as narrow as this crystal's is often half the real one, or less."]}, "run_times": {"this_property": ["Our DFT code, r²SCAN single point, 2 runs (8 atoms): 11 s (75 k-points) and 14 s (200 k-points) on 4 vCPUs (AMD EPYC).", "Our DFT code, r²SCAN single point with band energies, 5 runs (8 atoms, 5×5×5 k-mesh): from 8 s (bands at 4 k-points) to 22 s (bands at 70 k-points) on 4 vCPUs (AMD EPYC), summing to 64 s.", "Our DFT code, HSE06 single point (8 atoms, 75 k-points): 41 s on 16 vCPUs (AMD EPYC).", "Our DFT code, HSE06 single point with band energies (8 atoms, 75 k-points, bands at 3 k-points): 69 s on 16 vCPUs (AMD EPYC).", "Our DFT code, r²SCAN DFPT permittivity and Born charges with their ground state (8 atoms, 75 k-points): 11 min on 4 vCPUs (AMD EPYC).", "Our DFT code, r²SCAN DFPT Γ-point phonons with their ground state (8 atoms, 75 k-points): 10 min on 16 vCPUs (AMD EPYC).", "pydefect, finite-size charge corrections, 13 runs: 2 to 4 s each on 4 vCPUs, summing to 34 s.", "Its runs, timed or not, include those on the perfect crystal, and any on an element, but not those behind its hull of competing phases."]}}